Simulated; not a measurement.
{"formula": "C4H16Cl2N2O10", "space_group": "P2_1/c", "property": "refractive index and optical absorption", "method": {"name": "r²SCAN+rVV10 by independent particles, moved to HSE06's gap, without excitons, local fields, phonons or spin–orbit coupling", "program": "dft", "known_error": "In our tests on three crystals of molecules or rare-gas atoms the refractive index was 6 to 9% too high, partly because their relaxed cells are denser than the measured ones."}, "notes": ["The onsets rest on HSE06's gap, which is too narrow in such crystals, and leave out excitons, which lower a real edge and so take back much of that error, or reverse it. In our two tests, that gap lay 0.3 and 0.4 eV above the measured edge of absorption.", "The remaining notes are on the crystal's structure and ground state.", "In a crystal of molecules, the gap in r²SCAN+rVV10 was typically 35 to 45% narrower than by G₀W₀ in our tests."], "values": {"refractive_index_at_long_wavelengths": 1.56, "electronic_permittivity": 2.44, "refractive_index_at_589_nm": 1.57, "refractive_index_at_589_nm_by_polarisation": {"along b": 1.57, "perpendicular to the ab plane": 1.57, "along a": 1.58}, "birefringence_at_long_wavelengths": 0.016, "birefringence_at_589_nm": 0.016, "abbe_number": 82, "onset_of_direct_absorption_at_1_per_μm_eV": 8.49, "onset_above_band_gap_eV": 0.62, "onset_of_direct_absorption_at_10_per_μm_eV": 9.26, "direct_absorption_at_589_nm_per_μm": 0, "efficiency_of_an_ideal_solar_cell_0.5_μm_thick_by_direct_absorption_percent": 0.0}, "structure": {"cell": {"a": 6.994, "b": 6.368, "c": 14.493, "beta": 114.81}, "sites": [["C", "4e", 0.1509, 0.05, 0.4594], ["C", "4e", 0.2024, 0.602, 0.0464], ["H", "4e", 0.0635, 0.2094, 0.0301], ["H", "4e", 0.0423, 0.6844, 0.5956], ["H", "4e", 0.0803, 0.5279, 0.8858], ["H", "4e", 0.1488, 0.1123, 0.1993], ["H", "4e", 0.27, 0.5222, 0.1197], ["H", "4e", 0.2911, 0.1338, 0.4656], ["H", "4e", 0.311, 0.7221, 0.0443], ["H", "4e", 0.3471, 0.0556, 0.18], ["O", "4e", 0.0806, 0.6809, 0.261], ["O", "4e", 0.1945, 0.069, 0.1476], ["O", "4e", 0.2527, 0.5133, 0.4206], ["O", "4e", 0.3779, 0.0364, 0.7935], ["O", "4e", 0.4201, 0.7069, 0.8753], ["N", "4e", 0.0047, 0.7068, 0.0378], ["Cl", "4e", 0.2837, 0.6131, 0.3384]], "relaxed_in": "r²SCAN+rVV10", "starting_structure": "a measured one from the Crystallography Open Database"}, "ground_state": {"method": "r²SCAN+rVV10", "program": "dft", "energy_above_hull_meV_per_atom": 584, "magnetic_order": "none"}, "notes_on_the_results": {"notes": ["Every transition is moved up by 1.35 eV, which makes the least direct gap 7.86 eV, as in HSE06. That is also its band gap.", "The transition across r²SCAN+rVV10's least direct gap, at Γ, is forbidden or nearly so: its Kane energy 2|p|²/m is under 0.01 eV. The first transition at that point whose mean Kane energy is 1 eV or more lies 1.83 eV higher.", "Direct absorption that is under 1 per μm, but can still matter in a thick piece, begins at the least direct gap of 7.86 eV.", "Some polarisation reaches 1 per μm at 8.38 eV, and at 8.72 eV all of them do, a spread of 0.33 eV. The first polarisation lies along b and the last at 26° from a, 90° apart.", "Up to 15 eV, the mean ε₂, smoothed by 0.1 eV, has peaks of 3.4 at 10.1 eV and 3.2 at 12.3 eV.", "The remaining notes are on the crystal's structure and ground state.", "Its volume ends 7% smaller than in the measured structure from which it began. The calculation leaves out thermal and zero-point expansion."]}, "run_times": {"this_property": ["HSE06 single point with band energies (68 atoms, 8 k-points, bands at 4 k-points): 51 s on 16 vCPUs (Intel Xeon).", "r²SCAN+rVV10 single point with independent-particle optics (68 atoms, 36 k-points, 18-point k-mesh for the optics, 285 bands, k·p interpolation between the k-points): 74 s on 16 vCPUs (Intel Xeon).", "r²SCAN+rVV10 single point with independent-particle optics (68 atoms, 36 k-points, 1 k-point for the optics, 119 empty bands): 29 s on 16 vCPUs (Intel Xeon).", "Together these used 41 vCPU-minutes."]}}